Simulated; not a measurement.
{"film": "amorphous In–Ga–Zn oxide (In:Ga:Zn = 1:3:2)", "defect": "an oxygen vacancy", "method": "Plane-wave PAW DFT in VASP 6.6.1, with the potentials In_d, Ga_d_GW, Zn, O and H, at 450 eV, in a periodic amorphous cell of about 72 metal atoms, made self-consistent at the one k-point (¼, ¼, ¼). Each run begins with a rough one in PBEsol, which in a charged cell gives a BRMIX warning, as it starts from neutral atoms. Every run is a single point at a structure that r²SCAN relaxed in our DFT code, in a cell that a learned potential had quenched. A defect's structure is a minimum from a search about one site. It needn't be the lowest there, nor its charge the stable one. The cell has one defect for about 100 O, and a uniform background cancels any charge. Its O are matched to the perfect film's by the least movement, which also names any vacant site, and a distance from the defect is from the nearest of that site and its H. r²SCAN and LAK are meta-GGAs, and HSE06 is a screened hybrid. A hyperfine coupling, as ESR or ENDOR sees it, is between the cell's one unpaired electron and a nucleus, with the atoms at rest, scalar relativity and no spin–orbit coupling. It has an isotropic (Fermi contact) part and a dipolar one, and its principal values include both. The core's polarisation is included for O, and left out for the metals. The nuclear g-factors are 5.586 for ¹H, −0.758 for ¹⁷O, 1.231 for ¹¹⁵In, 1.344 for ⁶⁹Ga and 0.350 for ⁶⁷Zn, from PySCF's table. An atom's spin is that within its own sphere, so the atoms' spins add up to less than one, and H's small sphere holds only about 37% of a neutral H atom's. The spread is the share of the atoms over which the spin lies, by the participation ratio of their spins' sizes. The pattern's standard deviation is that in field of all the ESR lines together, resolved splittings included, from the couplings of all the cell's In, Ga and H, taken as those isotopes, over all directions, at a g of 2 and in a much greater field. It isn't one line's width, and where one nucleus gives most of it, ESR may see separate lines. In, Ga and Zn count as bonded to O within 2.65, 2.35 and 2.5 Å, and to H within 2.45, 2.2 and 2.25, and H to O within 1.3.", "film's_making": "The film is modelled by 8 cubic, periodic and stoichiometric cells of 168 atoms, with no surface and no hydrogen of their own. A learned potential cooled each from a melt, at 10 K/ps from 1,900 to 700 K, at no pressure. r²SCAN relaxed the cells to zero pressure, though a cube keeps a shear stress of about 1 GPa, and aged them: it put a vacancy (neutral, and +2) or a proton at each O, or a hydride beside each metal atom, relaxed, undid that and relaxed again, and kept any form that was over 0.04 eV lower with no O–O or metal–metal bond. A wider search can still find lower ones. A sputtered or ALD film isn't made so, and its structure may differ.", "known_errors": "Such a form is almost never the stable one, and many sites have none. Of about 2,100, 99% lay over the mean of the two neighbouring charges in HSE06, and a neutral H atom by 1.7 to 3.2 eV. In eight small radicals in r²SCAN, each element's largest principal values were on average within 3% of those of PySCF with all electrons. In another, whose spin lies in a p orbital of O, r²SCAN's isotropic part there was 50% too large, and HSE06's 4%. At a Zn with spin in its d shell, the core's term that is left out can exceed the isotropic coupling. In six defects' cells in r²SCAN, four k-points moved the largest isotropic coupling by at most 3%, though in three the gap closed, so a larger cell, which wasn't tried, might not hold the electron so. LAK's and HSE06's values are at r²SCAN's structure, and would differ at their own. No second code has repeated a film.", "lab_check": "Against the largest principal values at ten nuclei, of interstitial Zn in ZnSe, H in CaF₂, muonium in MgO and the radicals ZnH, GaO and InO, HSE06's median miss was 5%, with eight within 30%, which passes our bars of 15% and three quarters. r²SCAN's was 5%, and LAK's 6%. But the only Ga and In among them, in GaO and InO, were 46 and 68% too small in HSE06, 30 and 44% in r²SCAN, and 10 and 12% in LAK. We found no measured coupling of a vacancy, or in a film.", "series": "Hyperfine couplings: oxygen vacancies in amorphous In–Ga–Zn oxide (In:Ga:Zn = 1:3:2)", "cell": {"name": "cell 3, site 156", "atoms_with_no_defect": "In12 Ga36 Zn24 O96", "side_Å": 12.78, "film's_density_g/cm³": 5.48}, "charge": "+1", "metals_about_the_vacant_site_in_the_perfect_film": "Ga3", "atoms_within_4_Å_of_the_defect_or_described_below,_by_their_numbers_in_this_cell,_xyz_in_Å": "the vacant site: 0.00 0.00 0.00; Ga 32: -0.33 -0.52 -1.58; Ga 13: -1.56 -0.43 1.01; Ga 24: 1.51 1.60 -0.28; O 148: 1.14 0.60 -1.97; O 121: 2.01 0.84 1.36; O 117: -0.07 2.61 0.08; O 120: -0.10 -2.26 -1.71; O 157: -2.18 1.21 1.47; O 73: -1.75 0.30 -2.34; O 149: -2.63 -1.33 -0.25; O 78: 2.21 -2.23 0.70; Ga 19: 3.04 -0.73 1.45; Ga 42: -1.40 2.91 1.34; O 109: -2.15 -1.60 2.29; O 81: 3.53 0.68 -0.92; Ga 16: -3.35 -0.34 -1.62; Zn 53: -1.12 -3.55 -0.78; O 140: 0.45 -2.17 3.18; Ga 43: 2.95 -0.05 -2.52; O 160: 1.95 3.13 -1.28; Zn 55: -4.00 1.59 0.88", "about_this_form": ["A wider search in r²SCAN has since found a lower form at this site and charge."], "electrons": "one more than O²⁻, OH⁻, H⁻ and H₂ need", "spin's_spread": {"r²SCAN": 0.042, "LAK": 0.045, "HSE06": 0.039}, "atom_with_the_most_spin_in_its_sphere": {"r²SCAN": "Ga 13", "LAK": "Ga 13", "HSE06": "Ga 13"}, "nuclei,_which_are_any_H_and_the_atoms_with_the_most_spin_or_contact_density": [{"nucleus": "⁶⁹Ga of atom 13", "neighbours": "O at 1.82, 1.84 and 1.88 Å; nearest metal Ga at 2.85 Å", "from_the_defect_Å": 1.9, "in_the_perfect_film": "O at 1.83, 1.84, 1.86 and 1.88 Å; nearest metal Ga at 2.83 Å", "moved_from_there_Å": 0.11, "spin_in_s,_p_and_d": {"r²SCAN": "0.077 0.100 0.008", "LAK": "0.077 0.097 0.007", "HSE06": "0.078 0.102 0.010"}, "isotropic_coupling_MHz": {"r²SCAN": 1467, "LAK": 1485, "HSE06": 1452}, "principal_values_MHz": {"r²SCAN": [1400, 1404, 1598], "LAK": [1415, 1419, 1622], "HSE06": [1383, 1387, 1588]}}, {"nucleus": "¹⁷O of atom 149", "neighbours_(and_how_many_O_each_metal_has)": "Ga at 1.84 Å (4 O), Ga at 1.88 Å (3 O), Ga at 2.18 Å (5 O)", "from_the_defect_Å": 2.96, "in_the_perfect_film": "Ga at 1.83 Å (4 O), Ga at 1.88 Å (4 O), Ga at 2.11 Å (5 O)", "moved_from_there_Å": 0.07, "spin_in_s,_p_and_d": {"r²SCAN": "0.005 0.089 0.000", "LAK": "0.006 0.088 0.000", "HSE06": "0.006 0.089 0.000"}, "isotropic_coupling_MHz": {"r²SCAN": -46.1, "LAK": -49.7, "HSE06": -45.2}, "principal_values_MHz": {"r²SCAN": [-28.1, -28.2, -82.0], "LAK": [-32.9, -33.0, -83.1], "HSE06": [-27.0, -27.1, -81.6]}}, {"nucleus": "⁶⁹Ga of atom 32", "neighbours": "O at 1.77, 1.80 and 1.88 Å; nearest metal Ga at 2.87 Å", "from_the_defect_Å": 1.7, "in_the_perfect_film": "O at 1.78, 1.82, 1.86 and 1.88 Å; nearest metal Ga at 3.07 Å", "moved_from_there_Å": 0.23, "spin_in_s,_p_and_d": {"r²SCAN": "0.020 0.047 0.015", "LAK": "0.018 0.045 0.015", "HSE06": "0.022 0.051 0.016"}, "isotropic_coupling_MHz": {"r²SCAN": 361, "LAK": 340, "HSE06": 384}, "principal_values_MHz": {"r²SCAN": [324, 327, 433], "LAK": [301, 303, 418], "HSE06": [345, 347, 460]}}, {"nucleus": "¹⁷O of atom 157", "neighbours_(and_how_many_O_each_metal_has)": "Ga at 1.82 Å (3 O), Ga at 1.87 Å (4 O), Zn at 1.96 Å (4 O)", "from_the_defect_Å": 2.89, "in_the_perfect_film": "Ga at 1.83 Å (4 O), Ga at 1.86 Å (4 O), Zn at 1.95 Å (3 O)", "moved_from_there_Å": 0.15, "spin_in_s,_p_and_d": {"r²SCAN": "0.004 0.058 0.000", "LAK": "0.004 0.062 0.000", "HSE06": "0.004 0.055 0.000"}, "isotropic_coupling_MHz": {"r²SCAN": -35.2, "LAK": -37.8, "HSE06": -32.6}, "principal_values_MHz": {"r²SCAN": [-23.0, -23.4, -59.2], "LAK": [-25.9, -26.2, -61.4], "HSE06": [-20.8, -21.5, -55.7]}}, {"nucleus": "⁶⁷Zn of atom 55", "neighbours": "O at 1.88, 1.95, 1.96 and 2.27 Å; nearest metal Ga at 2.94 Å", "from_the_defect_Å": 4.4, "in_the_perfect_film": "O at 1.87, 1.93 and 1.95 Å; nearest metal Ga at 3.02 Å", "moved_from_there_Å": 0.19, "spin_in_s,_p_and_d": {"r²SCAN": "0.001 0.001 0.002", "LAK": "0.001 0.001 0.002", "HSE06": "0.001 0.001 0.001"}, "isotropic_coupling_MHz": {"r²SCAN": 6.5, "LAK": 5.9, "HSE06": 5.7}, "principal_values_MHz": {"r²SCAN": [5.6, 6.3, 7.4], "LAK": [5.0, 5.8, 6.9], "HSE06": [5.0, 5.5, 6.5]}}, {"nucleus": "⁶⁹Ga of atom 43", "neighbours": "O at 1.85, 1.88, 1.90, 2.00 and 2.25 Å; nearest metal Zn at 2.88 Å", "from_the_defect_Å": 3.88, "in_the_perfect_film": "O at 1.83, 1.85, 1.86 and 1.87 Å; nearest metal Zn at 2.83 Å", "moved_from_there_Å": 0.15, "spin_in_s,_p_and_d": {"r²SCAN": "0.001 0.001 0.000", "LAK": "0.001 0.001 0.000", "HSE06": "0.001 0.001 0.000"}, "isotropic_coupling_MHz": {"r²SCAN": 18.7, "LAK": 15.5, "HSE06": 16.3}, "principal_values_MHz": {"r²SCAN": [17.9, 18.2, 20.0], "LAK": [14.6, 15.0, 16.9], "HSE06": [15.4, 15.7, 17.6]}}], "ESR_pattern's_standard_deviation_mT": {"whole": {"r²SCAN": 60.5, "LAK": 61.1, "HSE06": 60.2}, "without_the_nucleus_that_adds_most": {"r²SCAN": 14.8, "LAK": 13.9, "HSE06": 15.6}}, "run_times": ["r²SCAN single point with spin, and hyperfine couplings, in VASP (167 atoms): 2,255 s on 16 vCPUs (AMD EPYC).", "LAK single point with spin, and hyperfine couplings, in VASP (167 atoms): 2,199 s on 16 vCPUs (AMD EPYC).", "HSE06 single point with spin, and hyperfine couplings, in VASP (167 atoms): 3,621 s on 32 vCPUs (Intel Xeon)."]}